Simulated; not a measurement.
{"formula": "CsCd(NO2)3", "space_group": "R3", "property": "Raman spectrum", "method": {"name": "harmonic modes at Γ, from force constants, Born charges and Raman tensors by perturbation theory in r²SCAN, with Placzek's formula for a powder's areas at 532 nm and 300 K, off resonance", "program": "The DFT code, with our own scripts for the modes, their symmetries and their areas", "known_error": "In our tests on 40 insulators, half of 110 measured Raman lines were met within 1.4%, and nine in ten within 7%; the line of largest area was the one that is measured strongest in 8 of 10 crystals (whose spectra we took from memory), and no efficiency was set against a measured one."}, "notes": ["Strongest means of largest area. Widths aren't calculated, and a narrow line may stand taller.", "Only a few kinds of bond are examined in naming a mode's motion, so it may also stretch others.", "Stability away from Γ wasn't calculated.", "The remaining notes are on the crystal's structure and ground state.", "The gap in r²SCAN is typically 20 to 30% too narrow, by our tests."], "caution": "Some of these results are doubtful; see the notes after them.", "structure": {"cell": {"a": 7.731, "c": 9.396}, "sites": [["Cs", "3a", 0, 0, 0], ["Cd", "3a", 0, 0, 0.4632], ["N", "9b", 0.1776, 0.3869, 0.3056], ["O", "9b", 0.0098, 0.2348, 0.2854], ["O", "9b", 0.1042, 0.7253, 0.4077]], "relaxed_in": "r²SCAN", "starting_structure": "a measured one from the Crystallography Open Database"}, "values": {"lines_allowed_by_symmetry": 20, "strongest_line_cm-1": 124, "strongest_line_percent_of_area": 18, "strongest_line_efficiency_1e-9_per_cm_per_sr": 120, "total_efficiency_1e-9_per_cm_per_sr": 660, "lines": [{"frequency_cm-1": 64, "symmetry": "E", "area_percent_of_strongest": 14, "kinetic_energy_and_motion": "Cs 42%, Cd 41%"}, {"frequency_cm-1": 72, "symmetry": "A", "area_percent_of_strongest": 7, "kinetic_energy_and_motion": "Cs 51%, Cd 28%, O 15%"}, {"frequency_cm-1": 89, "symmetry": "A", "area_percent_of_strongest": 23, "kinetic_energy_and_motion": "O 76%; shifts NO₂ groups"}, {"frequency_cm-1": 91, "symmetry": "E", "area_percent_of_strongest": 24, "kinetic_energy_and_motion": "O 67%, Cs 18%; shifts NO₂ groups"}, {"frequency_cm-1": 124, "symmetry": "E", "area_percent_of_strongest": 100, "kinetic_energy_and_motion": "O 79%; turns NO₂ groups"}, {"frequency_cm-1": 137, "symmetry": "A", "area_percent_of_strongest": 13, "kinetic_energy_and_motion": "O 44%, Cd 28%, N 25%"}, {"frequency_cm-1": 138, "symmetry": "E", "area_percent_of_strongest": 53, "kinetic_energy_and_motion": "O 73%, N 24%"}, {"frequency_cm-1": 150, "symmetry": "A", "area_percent_of_strongest": 21, "kinetic_energy_and_motion": "O 94%; turns NO₂ groups"}, {"frequency_cm-1": 156, "symmetry": "A", "area_percent_of_strongest": 54, "kinetic_energy_and_motion": "O 78%, N 18%"}, {"frequency_cm-1": 165, "symmetry": "E", "area_percent_of_strongest": 20, "kinetic_energy_and_motion": "O 76%"}, {"frequency_cm-1": 210, "symmetry": "E", "area_percent_of_strongest": 15, "kinetic_energy_and_motion": "O 70%, N 22%; shifts NO₂ groups"}, {"frequency_cm-1": 239, "symmetry": "A", "area_percent_of_strongest": 17, "kinetic_energy_and_motion": "O 71%, N 20%; shifts NO₂ groups"}, {"frequency_cm-1": 400, "symmetry": "A", "area_percent_of_strongest": 22, "kinetic_energy_and_motion": "N 68%, O 32%; turns NO₂ groups"}, {"frequency_cm-1": 403, "symmetry": "E", "area_percent_of_strongest": 22, "kinetic_energy_and_motion": "N 69%, O 31%; turns NO₂ groups"}, {"frequency_cm-1": 860, "symmetry": "A", "area_percent_of_strongest": 59, "kinetic_energy_and_motion": "O 80%, N 20%; bends NO₂ groups"}, {"frequency_cm-1": 861, "symmetry": "E", "area_percent_of_strongest": 29, "kinetic_energy_and_motion": "O 80%, N 20%; bends NO₂ groups"}, {"frequency_cm-1": 1293, "symmetry": "E", "area_percent_of_strongest": 15, "kinetic_energy_and_motion": "N 60%, O 40%; stretches N–O antisymmetrically"}, {"frequency_cm-1": 1308, "symmetry": "A", "area_percent_of_strongest": 8, "kinetic_energy_and_motion": "N 61%, O 39%; stretches N–O antisymmetrically"}, {"frequency_cm-1": 1382, "symmetry": "A", "area_percent_of_strongest": 9, "kinetic_energy_and_motion": "N 54%, O 46%; stretches N–O"}, {"frequency_cm-1": 1384, "symmetry": "E", "area_percent_of_strongest": 29, "kinetic_energy_and_motion": "N 55%, O 45%; stretches N–O"}], "optical_modes_by_where_symmetry_allows_them": {"Raman and infrared": "10A + 10E"}, "mean_electronic_permittivity": 2.87}, "ground_state": {"method": "r²SCAN", "program": "dft", "energy_above_hull_meV_per_atom": 101, "magnetic_order": "none"}, "notes_on_the_results": {"notes": ["For the three strongest lines, the sites with at least 15% of the kinetic energy are: O2 (63%) and O1 (16%) in the E line at 124 cm⁻¹; O1 (42%), O2 (38%) and N (20%) in the A line at 860 cm⁻¹; O1 (71%) and N (18%) in the A line at 156 cm⁻¹. An element's sites are numbered in the structure's order.", "With a least direct gap of only 2.83 eV in r²SCAN, the Raman strengths are rough, and in our test a gap of 1.2 eV gave ZnO the wrong strongest line. They grow fast as a gap narrows, so any error in the gap shows in them, and a laser of 2.33 eV that is near the real gap, or above it, gives other strengths, by resonance.", "Polar modes are given at their transverse frequencies, with only the Raman area that is scattered within about 15 cm⁻¹ of those. Their longitudinal and oblique waves scatter at other frequencies, up to 1400 cm⁻¹, and are left out of the lines, the total and the shares.", "The remaining notes are on the crystal's structure and ground state.", "Learned potentials relaxed some other structures of this formula and put them higher, and DFT didn't calculate them, so one may still be lower."]}, "run_times": {"this_property": ["r²SCAN DFPT Γ-point phonons, permittivity and Born charges with their ground state (11 atoms, 108 k-points, further k-points of its own for the field's response): 19 s on 16 vCPUs (AMD EPYC).", "r²SCAN DFPT Raman tensors and χ⁽²⁾ with their ground state (11 atoms, 5×5×5 k-mesh, further k-points of its own for the field's response): 41 s on 16 vCPUs (Intel Xeon).", "Together these used 16 vCPU-minutes."]}}